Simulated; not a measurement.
{"formula": "LiFe6Ge4", "space_group": "R-3m", "property": "electric field gradients and quadrupole couplings", "method": {"name": "r²SCAN", "program": "dft", "known_error": "In our tests on 74 crystals, none a known magnet or with a U, 83 quadrupole couplings lay typically 10% from the measured ones, but small ones can be far off, and in four salts with nearly degenerate d orbitals Fe's Mössbauer splittings were mostly 1.6 to 3 times too large."}, "notes": ["The gradients are for atoms at rest. Vzz is the tensor's principal value of largest size. A coupling is the size of eQVzz/h, for the isotope's tabulated quadrupole moment Q (Stone, IAEA, INDC(NDS)-0833, 2021). A site's number counts its element's sites in the structure's order.", "The gradients are those of the magnetic state, whose order, uneven filling of the orbitals or slight distortion can give a site a gradient or an asymmetry that the structure's symmetry forbids. Where it makes a site's atoms differ, the largest is given. An NQR line leaves out the hyperfine field of that order, which would split it.", "The remaining notes are on the crystal's structure and ground state.", "r²SCAN can give a metal moments that are too large, or that the real one lacks, and can choose the wrong order."], "caution": "Some of these results are doubtful; see the notes after them.", "values": {"sites": {"Li": {"Vzz_1e21_V_per_m2": -0.02}, "Fe": {"Vzz_1e21_V_per_m2": -6.05, "asymmetry": 0.23}, "Ge1": {"Vzz_1e21_V_per_m2": -0.03}, "Ge2": {"Vzz_1e21_V_per_m2": -14.4, "asymmetry": 0.0, "isotope": "73Ge", "quadrupole_coupling_size_MHz": 68.4, "highest_NQR_line_MHz": 11.4}}}, "structure": {"cell": {"a": 5.043, "c": 19.687}, "sites": [["Li", "3a", 0, 0, 0], ["Fe", "18h", 0.1698, 0.8302, 0.2298], ["Ge", "6c", 0, 0, 0.1269], ["Ge", "6c", 0, 0, 0.3328]], "relaxed_in": "r²SCAN", "starting_structure": "a measured one from the Crystallography Open Database"}, "ground_state": {"method": "r²SCAN", "program": "dft", "energy_above_hull_meV_per_atom": 0, "magnetic_order": "antiferromagnetic"}, "notes_on_the_results": {"notes": ["At Fe, Ge1 and Ge2, a coarser mesh of k-points may change the gradient by up to a quarter, or by 0.04 × 10²¹ V/m² where it is small.", "At Li the asymmetry comes out as 0.00, with Vzz along c (towards a neighbouring Ge), and 7Li's coupling and highest NQR line as 0.02 and 0.01 MHz. Only Vzz is given as a value, and it shows only that the gradient is near zero, since in a metal so small a one may be mostly the k-mesh's noise.", "At Ge1 the asymmetry comes out as 0.00, and 73Ge's coupling and highest NQR line as 0.121 and 0.02 MHz. Only Vzz is given as a value, and it shows only that the gradient is near zero, since in a metal so small a one may be mostly the k-mesh's noise."]}, "run_times": {"this_property": ["r²SCAN single point with electric field gradients, 2 runs (22 atoms, spin-polarised): 97 s (784 k-points) and 99 s (392 k-points) on 16 vCPUs."]}}